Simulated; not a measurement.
{"formula": "Bi2Te2O7", "space_group": "C2/m", "property": "Seebeck coefficient against doping and temperature", "of": {"carriers": "electrons"}, "method": {"name": "Boltzmann equation at a constant relaxation time, on r²SCAN's bands with spin–orbit coupling", "program": "The DFT code and BoltzTraP2 26.3.1", "known_error": "In our only tests with gaps over 1 eV in r²SCAN, on three oxides and TiCoSb, whose gaps reach 2.2 eV, it fell short of all 14 measured coefficients, typically by a third."}, "notes": ["BoltzTraP2 interpolated the bands from 328 k-points that symmetry leaves distinct, and misses further points near the edges by about 1 meV.", "Each mass is that of one parabolic band with as many electrons and the same conductivity or Seebeck coefficient.", "The values without an axis are for grains of all orientations side by side. In so low a symmetry the axes are the conductivity's principal ones, which are found anew at each doping and temperature.", "While one sign of carrier conducts, the coefficient depends on how the relaxation time changes with energy, and not on its length. The second set of values has scattering in proportion to the density of states, which in doped crystals missed measurements by more, nearly always falling short, and sometimes had the wrong sign.", "Doping only moves the Fermi level in the static crystal's bands, which is crude at 10²¹ per cm³. Phonon drag and polarons are left out, and whether the crystal can be so doped or so heated isn't calculated.", "The remaining notes are on the crystal's structure and ground state.", "With spin–orbit coupling a gap in r²SCAN is usually too narrow, so it needn't be nearer the real one than the gap without."], "caution": "Some of these results are doubtful; see the notes after them.", "values": {"net_doping_per_cm3": [1e+18, 1e+19, 1e+20, 1e+21], "seebeck_coefficient_microvolt_per_K": {"300 K": [-564, -370, -209, -93], "600 K": [-708, -511, -318, -143], "900 K": [-759, -561, -364, -173]}, "seebeck_coefficient_with_scattering_by_density_of_states_microvolt_per_K": {"300 K": [-452, -257, -86, -67], "600 K": [-595, -398, -213, -108], "900 K": [-683, -485, -294, -142]}, "seebeck_coefficient_by_axis_microvolt_per_K": {"best conducting": {"300 K": [-538, -344, -191, -92], "600 K": [-702, -504, -314, -143], "900 K": [-757, -559, -362, -172]}, "second": {"300 K": [-572, -377, -205, -99], "600 K": [-730, -532, -336, -149], "900 K": [-770, -572, -374, -178]}, "third": {"300 K": [-607, -413, -244, -88], "600 K": [-694, -496, -304, -136], "900 K": [-747, -549, -353, -166]}}, "conductivity_over_relaxation_time_1e18_per_ohm_m_s": {"300 K": [0.023, 0.22, 2.0, 16], "600 K": [0.018, 0.18, 1.7, 16], "900 K": [0.016, 0.16, 1.6, 15]}, "conductivity_over_relaxation_time_by_axis_1e18_per_ohm_m_s": {"best conducting": {"300 K": [0.033, 0.32, 2.7, 20], "600 K": [0.022, 0.22, 2.2, 19], "900 K": [0.02, 0.2, 2.0, 18]}, "second": {"300 K": [0.019, 0.19, 1.7, 17], "600 K": [0.017, 0.17, 1.7, 16], "900 K": [0.016, 0.16, 1.6, 16]}, "third": {"300 K": [0.016, 0.16, 1.7, 12], "600 K": [0.014, 0.14, 1.4, 11], "900 K": [0.012, 0.12, 1.2, 11]}}, "fermi_level_above_the_conduction_band_bottom_eV": {"300 K": [-0.1, -0.04, 0.04, 0.14], "600 K": [-0.27, -0.15, -0.03, 0.12], "900 K": [-0.48, -0.3, -0.12, 0.1]}, "conductivity_mass_in_electron_masses": {"300 K": [1.2, 1.3, 1.4, 1.7], "600 K": [1.6, 1.6, 1.6, 1.8], "900 K": [1.8, 1.8, 1.8, 1.9]}, "seebeck_mass_in_electron_masses": {"300 K": [1.7, 1.8, 2.2, 3.3], "600 K": [2.6, 2.7, 2.7, 2.9], "900 K": [2.6, 2.6, 2.6, 2.5]}, "highest_power_factor_over_relaxation_time_1e10_W_per_m_K2_s": {"300 K": 15, "600 K": 33, "900 K": 45}, "doping_at_that_power_factor_per_cm3": {"300 K": 6e+20, "600 K": 8e+20, "900 K": 1e+21}, "seebeck_coefficient_at_that_power_factor_microvolt_per_K": {"300 K": -119, "600 K": -158, "900 K": -173}, "gap_of_these_bands_eV": 2.73}, "structure": {"cell": {"a": 8.161, "b": 7.837, "c": 5.853, "beta": 98.38}, "sites": [["Bi", "4g", 0, 0.277, 0], ["Te", "4i", 0.2463, 0, 0.5756], ["O", "2c", 0, 0, 0.5], ["O", "4i", 0.4999, 0, 0.2273], ["O", "8j", 0.2331, 0.1877, 0.7768]], "relaxed_in": "r²SCAN", "starting_structure": "a calculated one from the Alexandria database"}, "ground_state": {"method": "r²SCAN", "program": "dft", "energy_above_hull_meV_per_atom": 52, "magnetic_order": "none"}, "notes_on_the_results": {"notes": ["The bands have a gap of 2.73 eV, against a gap of 2.95 eV without spin–orbit coupling.", "Within 0.3 eV of their bottom, the conduction bands have minima at Γ (one valley), at the zone-boundary point k = (0, 0, 0.5) (one valley, 0.08 eV higher), at the zone-boundary point k = (0.5, 0.5, 0) (2 valleys, 0.09 eV higher) and at Γ (one valley, 0.17 eV higher). Here k is in the reciprocal axes of the conventional cell. Valleys with a barrier of under 15 meV between them count as one.", "The highest power factor is sought among the dopings of 10¹⁷ to 10²¹ per cm³ that give the coefficient the carriers' own sign, and leave the Fermi level within 0.5 eV of the gap. At 900 K it is still rising at one of those limits.", "The remaining notes are on the crystal's structure and ground state.", "The crystal lies 52 meV per atom above another structure of this formula, one from the Materials Project in space group Pbcn.", "Without spin–orbit coupling, a wide gap in r²SCAN of an oxide of Bi is typically within about 10% of the measured edge of absorption."]}, "run_times": {"this_property": ["r²SCAN+SOC single point with band energies, 2 runs (11 atoms, 45 k-points): 20 s (bands at 72 k-points) and 43 s (bands at 296 k-points) on 16 vCPUs (AMD EPYC).", "BoltzTraP2, band interpolation and Boltzmann transport (11 atoms, 7 bands, 328 irreducible k-points): 5 s on 4 vCPUs (AMD EPYC).", "BoltzTraP2, band interpolation and search for valleys (11 atoms, 7 bands, 328 irreducible k-points): 3 s on 4 vCPUs (AMD EPYC).", "Together these used 17 vCPU-minutes."]}}